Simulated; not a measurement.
{"formula": "HfTaVO6", "space_group": "P4_2nm", "property": "lattice thermal conductivity", "of": {"temperature_K": 600}, "method": {"name": "the phonons' Boltzmann equation with three-phonon, four-phonon and isotope scattering but none by spins, and wave-like tunnelling between branches, on forces from r²SCAN+U", "program": "The DFT code, phono3py 4.13 and FourPhonon 1.3, with our own scripts for the force constants", "known_error": "In our test of r²SCAN near 300 K on 7 crystals with such strongly damped phonons, it was typically a factor of 1.4 from the measured value, and mostly too low. None of those was a metal or a magnet, or held hydrogen."}, "notes": ["Ta and V are ordered here on sites with like surroundings, over which a real sample may mix them at random. The conductivity is the ordered model's. Scattering by disorder is left out, so the disordered alloy's may be several times lower, above all where it mixes unlike masses.", "The conductivity is a mean over directions, for the perfect lattice as it is at 0 K, whether or not that survives to this temperature.", "The force constants were fitted to the forces in 40 randomly displaced supercells, with Born charges found by perturbation theory with PBEsol+U, on the crystal as relaxed in that, with a U of 2.4 eV on V.", "The strongest bonds set the cubic forces' share, which says little of a loosely held atom.", "The carriers' medians are weighted by the heat that each mode carries, and that of the free path needn't be the product of the other two. These medians follow whichever modes still carry the heat, so more scattering can raise them.", "Branches are counted from the lowest at each wavevector.", "The phonons' mesh has 405 wavevectors, and a listed mode's share of the heat is that of all its equivalent wavevectors together. The modes nearest Γ also stand for the longer waves that the mesh misses, so their shares, and those of the lowest frequencies, depend on the mesh.", "Tunnelling between branches is in the conductivity, and is left out of the shares of the heat and of the medians.", "The heat capacity and the diffusivity too are the vibrations' alone.", "Wavevectors q are in the reciprocal axes of the conventional cell.", "The values leave out spin–orbit coupling.", "The remaining notes are on the crystal's structure and ground state.", "In our tests on oxides, the gap in r²SCAN with a U missed measured ones by 0.5 eV on average, and was about as often too wide as too narrow.", "r²SCAN+U can choose the wrong magnetic order, or give one to a crystal that really has none."], "caution": "Some of these results are doubtful; see the notes after them.", "structure": {"cell": {"a": 4.733, "c": 9.319}, "sites": [["Hf", "2a", 0, 0, 0], ["Ta", "2a", 0, 0, 0.3367], ["V", "2a", 0, 0, 0.6696], ["O", "4c", 0.1913, 0.1913, 0.499], ["O", "4c", 0.1979, 0.1979, 0.1763], ["O", "4c", 0.2028, 0.2028, 0.8332]], "relaxed_in": "r²SCAN+U (U = 1 eV on V)", "starting_structure": "a calculated one from the Alexandria database"}, "values": {"conductivity_W_per_m_K": 4.4, "conductivity_by_axis_W_per_m_K": {"a": 4.6, "b": 4.6, "c": 4.1}, "isotopically_pure_conductivity_W_per_m_K": 4.4, "conductivity_in_100_nm_grains_W_per_m_K": 3.5, "conductivity_by_axis_within_one_100_nm_grain_W_per_m_K": {"a": 3.7, "b": 3.7, "c": 3.1}, "frequency_below_which_heat_is_carried_in_100_nm_grains_cm-1": {"50%": 79, "90%": 247}, "percent_of_heat_by_the_lowest_three_branches_in_100_nm_grains": 48, "lattice_thermal_diffusivity_mm2_per_s": 1.3, "isochoric_heat_capacity_MJ_per_m3_K": 3.3, "heat_carriers": {"median_free_path_nm": 17, "median_speed_km_per_s": 3.0, "median_lifetime_ps": 4.5, "percent_of_heat_capacity_that_carries_half_the_heat": 0.69}, "frequency_below_which_heat_is_carried_cm-1": {"50%": 69, "90%": 207}, "percent_of_heat_by_frequency_cm-1": {"0 to 50": 31, "50 to 100": 41, "100 to 150": 11, "150 to 200": 5, "200 to 250": 4, "250 to 300": 2, "300 to 350": 2, "over 350": 4}, "percent_of_heat_by_branch": {"1": 23, "2": 17, "3": 17, "4": 6, "5": 13, "6": 3, "7 to 54": 20}, "modes_that_carry_the_most_heat": [{"branch": 1, "at": "q = (1/9, 0, 0)", "equivalent_wavevectors": 4, "frequency_cm-1": 27, "speed_km_per_s": 3.3, "lifetime_ps": 48, "percent_of_heat": 5.3}, {"branch": 3, "at": "q = (0, 0, 1/5)", "equivalent_wavevectors": 2, "frequency_cm-1": 52, "speed_km_per_s": 7.1, "lifetime_ps": 20, "percent_of_heat": 4.8}, {"branch": 3, "at": "q = (1/9, 0, 0)", "equivalent_wavevectors": 4, "frequency_cm-1": 47, "speed_km_per_s": 5.8, "lifetime_ps": 12, "percent_of_heat": 4.2}, {"branch": 1, "at": "q = (1/9, 0, 1/5)", "equivalent_wavevectors": 8, "frequency_cm-1": 36, "speed_km_per_s": 3.2, "lifetime_ps": 25, "percent_of_heat": 4.2}, {"branch": 5, "at": "q = (1/9, 0, 1/5)", "equivalent_wavevectors": 8, "frequency_cm-1": 69, "speed_km_per_s": 6.1, "lifetime_ps": 6.7, "percent_of_heat": 4.1}, {"branch": 2, "at": "q = (1/9, 0, 1/5)", "equivalent_wavevectors": 8, "frequency_cm-1": 45, "speed_km_per_s": 4.2, "lifetime_ps": 8.8, "percent_of_heat": 2.7}, {"branch": 2, "at": "q = (1/9, 0, 0)", "equivalent_wavevectors": 4, "frequency_cm-1": 40, "speed_km_per_s": 5.0, "lifetime_ps": 10, "percent_of_heat": 2.6}, {"branch": 1, "at": "q = (1/9, 1/9, 0)", "equivalent_wavevectors": 4, "frequency_cm-1": 26, "speed_km_per_s": 2.2, "lifetime_ps": 53, "percent_of_heat": 2.2}], "heat_capacity_weighted_anharmonic_linewidth_percent_of_frequency": 4.7, "cubic_forces_at_classical_thermal_displacements_percent_of_harmonic": 20, "four_phonon_percent_of_heat_carrying_phonons_scattering": 11, "tunnelling_percent_of_conductivity": 18}, "ground_state": {"method": "r²SCAN+U", "program": "dft", "energy_above_hull_meV_per_atom": 25, "magnetic_order": "antiferromagnetic"}, "notes_on_the_results": {"notes": ["The forces are those of the antiferromagnetic state that was calculated, at 0 K. Its spins or orbitals then have less symmetry than the crystal, so the fit averages the force constants over their domains, and misses the harmonic forces by 1.4%. Heat that the spins carry is left out, and so is their scattering of phonons. That scattering would lower the lattice's part, above all where the spins are disordered. In our test at 300 K, MnF₂, MnO and MnTe, and NiO and Fe₂O₃ with a U, came out at 0.7 to 1.4 times their measured conductivities, but Cr₂O₃ at 3.4 times.", "The conductivity would be 10% higher without four-phonon scattering, and 1% higher in the relaxation-time approximation.", "Our own correction for the longest sound waves, which phono3py's mesh samples poorly, gives 13% of the conductivity.", "The grains' walls are taken to scatter every phonon. The conductivity in grains includes 0.81 W/(m K) of tunnelling, which was calculated again with the walls' scattering added to the modes' widths. The values by axis within one grain include tunnelling.", "Tunnelling isn't calculated again for the mean values without four-phonon scattering and with one isotope of each element, but is held at 0.80 W/(m K).", "By the fitted force constants, the lowest optical mode at Γ is 61 cm⁻¹, moving the atoms mostly perpendicular to c, with 54% of its kinetic energy on Hf and 43% on Ta; and the lowest mode of the waves that double the cell, at Z, is 47 cm⁻¹, moving the atoms mostly perpendicular to c, with 51% of its kinetic energy on Ta, 31% on Hf and 11% on O. A mode can be low because its atoms are heavy, so these shares needn't show which atom is held most loosely. But a separate calculation by frozen waves gave 29 cm⁻¹ for the lowest mode of the waves that double the cell. So at least one of the two calculations is off there, and the conductivity may be too.", "At 600 K its phonons are strongly damped. Heat then also shifts their frequencies, which is left out, and can change the value by a third or more.", "A separate calculation of its harmonic spectrum, by frozen waves, found no imaginary mode at its own wavevectors."]}, "run_times": {"this_property": ["Drawing of randomly displaced supercells: 2 s on 4 vCPUs (AMD EPYC).", "r²SCAN+U single point, 44 runs (spin-polarised): from 1.9 min (108 atoms, 2×2×2 k-mesh) to 13 min (180 atoms, 9 k-points) on 16 vCPUs (AMD EPYC), summing to 3.0 h.", "PBEsol+U single point, 2 runs (36 atoms, 24 k-points, spin-polarised): 40 to 53 s each on 4 vCPUs (AMD EPYC).", "PBEsol+U single point (36 atoms, 90 k-points, spin-polarised): 50 s on 16 vCPUs (AMD EPYC).", "PBEsol+U search for the lowest filling of the orbitals (36 atoms, 12 k-points, spin-polarised, light settings): 2.2 min on 16 vCPUs (AMD EPYC).", "PBEsol+U relaxation (36 atoms, 24 k-points, spin-polarised, 6 steps): 38 s on 16 vCPUs (AMD EPYC).", "PBEsol+U single point with band energies, 2 runs (36 atoms, 90 k-points, spin-polarised): 47 s (bands at 5 k-points) and 2.1 min (bands at 67 k-points) on 16 vCPUs (AMD EPYC).", "PBEsol+U DFPT permittivity and Born charges with their ground state (36 atoms, 60 k-points, further k-points of its own for the field's response, spin-polarised): 12 min on 16 vCPUs (AMD EPYC).", "phono3py and FourPhonon, phonon Boltzmann transport with three-phonon scattering and randomly sampled four-phonon processes, after a fit of force constants to given forces (18 atoms, 405 three-phonon q-points): 3.8 min on 16 vCPUs (AMD EPYC).", "Together these used 53 vCPU-hours."]}}